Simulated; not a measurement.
{"formula": "Sr2CaBi2Cu2O8", "space_group": "I4/mmm", "property": "magnetic ground state among collinear orders", "method": {"name": "r²SCAN+rVV10", "program": "dft", "known_error": "On oxides and halides that come out as metals without a U in our tests, it told rightly whether a magnet has a net moment or is an antiferromagnet in 25 of 44, and gave moments to 32 of 38 that have no magnetic order. Its competing phases and elements may have used any of our builds. Put on one zero, their energies agreed within 0.13 meV per atom in nine of ten, but about one magnetic run in fifty ended in another state."}, "notes": ["The moments are spins alone, and a site's is that within a sphere whose radius is about 0.4 of its atom's shortest bond.", "The values with spin–orbit coupling rest on a further run, with no atom moved and the spins started along c. All the others leave it out.", "A real form can lie above another if it is made at high pressure or temperature. DFT can also misrank two forms, as r²SCAN puts rutile above anatase, and hcp Co above bcc.", "r²SCAN binds monovalent Cu in oxides too weakly against divalent Cu and the metal, by about 0.1 eV for each Cu atom in our test against measurement. So it makes Cu₂O unstable against CuO and Cu, though the real one is stable.", "Without a U, r²SCAN+rVV10 can turn an insulating oxide or halide with moments into a metal.", "r²SCAN+rVV10 can give a metal moments that are too large, or that the real one lacks, and can choose the wrong order."], "caution": "Some of these results are doubtful; see the notes after them.", "structure": {"cell": {"a": 3.702, "c": 31.002}, "sites": [["Sr", "4e", 0, 0, 0.1094], ["Ca", "2a", 0, 0, 0], ["Bi", "4e", 0, 0, 0.3004], ["Cu", "4e", 0, 0, 0.4505], ["O", "4e", 0, 0, 0.1973], ["O", "4e", 0, 0, 0.366], ["O", "8g", 0, 0.5, 0.051]], "relaxed_in": "r²SCAN+rVV10", "starting_structure": "a calculated one from the Alexandria database"}, "values": {"magnetic_order": "antiferromagnetic", "kind_of_order_is_decided_in_this_method": true, "net_moment_μB_per_formula_unit": 0.0, "site_moments_μB": {"Cu": [0.3, -0.3]}, "with_spin_orbit": {"sizes_of_spin_moments_μB": {"Cu": 0.28}}, "without_it_on_the_same_k_points": {"sizes_of_spin_moments_μB": {"Cu": 0.29}}, "list_of_orders": [{"order": "the ground state's order (spins opposed in all of the Cu–Cu pairs at 3.08 Å, all at 3.70 Å and half at 12.69 Å)", "energy_meV_per_magnetic_atom": -19.7}, {"order": "spins opposed in none of the Cu–Cu pairs at 3.08 Å, all at 3.70 Å and half at 12.69 Å", "energy_meV_per_magnetic_atom": -15.9}, {"order": "spins opposed in all of the Cu–Cu pairs at 3.08 Å, none at 3.70 Å and none at 12.69 Å (0.2 μB on Cu)", "energy_meV_per_magnetic_atom": -0.9}, {"order": "parallel spins (0.2 μB on Cu)", "energy_meV_per_magnetic_atom": 0}]}, "ground_state": {"method": "r²SCAN+rVV10", "program": "dft", "energy_above_hull_meV_per_atom": 83}, "notes_on_the_results": {"notes": ["By their coarse meshes of k-points, the list's energies can be several meV off.", "Another structure of this formula, one from the Materials Project in space group Ccc2, lies 65 meV per atom below the crystal.", "Spins are opposed in all of the Cu–Cu pairs at 3.07 Å and in all at 3.70 Å. The pairs that O bridges at over 140° are Cu–O–Cu at 3.70 Å (177°), all opposed.", "This is the lowest state found from nine collinear starts. The list's distances and energies, per Cu, are from rougher runs with fewer k-points, on the structure relaxed from parallel spins. With the two compared states relaxed and with the full k-points, this state lies 13.8 meV per Cu below parallel spins. The list leaves out further states, from +0.1 up."]}}